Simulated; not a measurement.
{"subject": "A step of wet etching: the Si–Ge bond of SiH(GeH₃)₂–GeH₃, attacked in water by peracetic acid, as an oxidant, with 3 further water molecules", "context": "The cluster is a free molecule that stands for one site of SiGe, with no lattice to hold it. The etchant is met in mixtures of HF, H₂O₂ and acetic acid. Clusters and etchants are crossed systematically, so this needn't be a workable etch, and one step's rate isn't a film's etch rate.", "cluster_smiles": "[GeH3][SiH:1]([GeH3])[GeH3:2]", "etchant_smiles": "[OH:3][O:4]C(C)=O", "numbered_atoms": "1 is the centre, 2 leaves it, and 3 or an atom like it attacks, and parts from 4. Protons on N, O, S and halogens are free to move, so the names are of the starting forms.", "total_charge": 0, "method": {"search": "A learned potential (OrbMol-v2), with a correction for the solvent that we fitted to DFT, searched at random for the complexes, intermediates and saddles, with protons passing directly or by way of the other molecules. It kept only paths on which the named etchant breaks the named bond, though a water may bind the centre too, and which leave the cluster's other bonds whole. So an attack by another of the molecules, on another bond or on a capping group may be faster. Most of that search ran on a quicker network that we taught to copy the potential, which then refined the lowest. All structures are closed shells, so no path by way of radicals, or of the solid's own electrons and holes, was searched.", "structures_and_vibrations": "B3LYP-D4 in PySCF, in a C-PCM continuum of water with SMD's radii (but at least 2 Å for metals), then converged the lowest candidates, followed each saddle downhill to both its ends by relaxations in short steps, and gave the vibrations, by differences of its forces. Its basis is def2-SVP on H to F, and def2-TZVP on heavier atoms without the main groups' f functions, with diffuse functions on N, chalcogens and halogens. Every structure, vibration and energy here is from DFT or beyond. ", "energies": "Final energies are single points by PySCF, in the def2-TZVPD basis with density fitting, in SMD's continuum of water at 25 °C, with SMD18's radii for Br and I and at least 2 Å for each metal. Elements past Kr have def2's scalar-relativistic core potentials, and there is no other relativity, no spin–orbit coupling and no counterpoise correction. The second continuum is C-PCM, with 1.2 times the van der Waals radii (1.32 Å for H, and at least 2.4 Å for metals) and no surface tensions. The values in a vacuum are on the same structures. There most ions with two or more negative charges don't bind their last electrons, which only the basis holds in. CCSD(T) is a composite estimate of its basis limit in a vacuum, with ωB97M-V's solvation energy added: Hartree–Fock in quadruple zeta, MP2's correlation extrapolated from triple and quadruple zeta (both by PySCF), and Psi4's DLPNO-CCSD(T) less its local MP2 in triple zeta, with its normal cut-offs, but for a tight one on pairs and looser ones on triples. The bases are jun-cc-pV(n+d)Z for H, B to F and Al to Cl, cc-pwCVnZ for the d block, and aug-cc-pwCVnZ less its highest diffuse shell for the heavier p block, with core potentials from Cu on. The d block's outer cores and the heavier p block's d shells are correlated, and other cores are frozen. On 14 small reactions of ours, the local approximation was 0.014 eV (0.6% of their mean size) from canonical CCSD(T) on average, and at most 0.04 eV (3%), and bound every complex a little too weakly.", "charges_and_bond_orders": "Charges, Wiberg's bond orders (both in intrinsic atomic orbitals) and frontier levels are ωB97M-V's in SMD. Atoms are numbered by their lines in that point's own structure, and angles are in degrees.", "free_energies": "A free energy adds to each method's energy the zero-point and thermal terms of a rigid rotor and harmonic oscillator, with Grimme's free-rotor entropy for soft modes, at 1 mol/L. Each state is the lowest arrangement that was found for it, with no symmetry number or entropy of conformers, so values are for one bond. Changes of conformer and of hydrogen bonds, the moves of protons away from an intermediate's centre or within the reactants' and products' complexes, and a metal's uptake of water are all taken to be fast.", "barriers_and_rates": "The barrier is the largest rise in free energy along the path, from the separate reactants, their complex, or any intermediate that is reached before that rise's top. B3LYP-D4, with estimated thermal terms, judges which minima off the path are so reached. But where such a minimum seemed deep enough to raise the barrier, and its way in lay within about 30 kJ/mol of that top, ωB97M-V at 25 °C settles it for all methods. Every method's barrier is along the path that is lowest by ωB97M-V, which needn't be its own lowest. Rates are Eyring's, with no tunnelling or recrossing. The continuum is that of pure water at 25 °C at every temperature, which is a rough stand-in for a hot or concentrated bath, and its own entropy is counted in the energy. Bringing molecules together costs a gas's entropy here, so a barrier from the separate reactants probably grows too fast with temperature, by roughly 15 kJ/mol in 100 K, and these rates give no reliable activation energy."}, "known_errors": "These calculations missed their check against measurements, in every method. On 31 measured rates of molecules in water, ωB97M-V's barriers are 13 kJ/mol (17%) off on average, which is over a hundredfold in rate. It orders 49 of 53 clearly different pairs of molecules' rates rightly, but its differences are about as far off as the measured ones are large. Against 19 etch rates of Si, Ge and their compounds, each taken as one site's barrier, it's 27 kJ/mol (30%) off, and orders only 16 of 21 clear pairs rightly, so it doesn't predict selectivities. Its 22 activation energies are 30 kJ/mol (51%) too low on average. No molecule tested an oxidation, fluoride's attack on Si, or any bond of Si or Ge but Si–O, and nothing tested HfO₂, ZrO₂, a low-k film or any III–V compound but AlN. For bonds of Ge, ωB97M-V rightly makes SiGe slower than Si in TMAH, but with a barrier 40 kJ/mol (46%) too high. That of Ge in H₂O₂ is 57 (83%) too high, which wrongly makes it slower than Si there, though it really etches far faster. In our oxidations by peroxides, ωB97M-V is on average 14 kJ/mol (about 12% of the barrier) above CCSD(T) at 100 highest saddles whose O–O is over 1.7 Å, by up to 49, but on average level with it at 292 shorter ones. So a barrier with a long O–O is probably too high, and its choice between two mechanisms with unlike O–O lengths is unreliable. The products' complex is the lowest oxidised form that was found, which may lie further steps beyond the last saddle. In our own tests, three new searches in place of the one, with an earlier and less thorough way of following them up, moved 102 barriers by 4 kJ/mol (6%) on average, 13 of them by over 10, and by at most 26. Converging and vibrating the structures again in a triple-zeta basis on every atom moved 21 smaller cases' barriers by 1.2 kJ/mol (1.4%) on average, and by at most 4. The forces leave out the grid's response. Adding it, on a finer grid, moved 34 structures' free energies by 0.3 kJ/mol on average (0.4% of a typical barrier), and by at most 3.", "separate_reactants": {"about": "The zero of every level is the cluster alone at 1 mol/L, and the etchant together with its waters at 1 mol/L, each in the continuum.", "cluster": {"centre": "Si2", "centre's_charge": 0.14, "centre's_neighbours": [{"atoms": "Si2–Ge4", "group": "GeH₃, which leaves", "length_ang": 2.39, "bond_order": 0.99, "charge": 0.24}, {"atoms": "Si2–Ge1", "group": "GeH₃", "length_ang": 2.39, "bond_order": 0.99, "charge": 0.24, "angle_from_the_leaving_atom": 110}, {"atoms": "Si2–Ge3", "group": "GeH₃", "length_ang": 2.391, "bond_order": 0.99, "charge": 0.24, "angle_from_the_leaving_atom": 110}, {"atoms": "Si2–H8", "group": "H", "length_ang": 1.49, "bond_order": 0.96, "charge": -0.1, "angle_from_the_leaving_atom": 109}], "highest_filled_eV": -9.488, "lowest_empty_eV": 1.269}, "etchant_with_its_waters": {"molecules": "C₂H₄O₃ + 3 H₂O", "highest_filled_eV": -11.032}}, "mechanism": "oxidation in several steps", "lowest_path_found": [{"point": "the reactants' complex", "molecules": "C₂H₄O₃ + Ge₃SiH₁₀ + 3 H₂O", "free_energy_at_25_C_kJ_per_mol": {"ωB97M-V": 21.8, "PBE0-D3(BJ)": 21.8, "r²SCAN-D4": 23.4, "LC-ωPBE-D3(BJ)": 19.9, "ωB97M-V in C-PCM": 35.2}, "energy_without_thermal_terms_by_ωB97M-V_kJ_per_mol": -33.3, "centre": "Si2", "centre's_charge": 0.13, "centre's_neighbours": [{"atoms": "Si2–Ge4", "group": "GeH₃, which leaves", "length_ang": 2.39, "bond_order": 0.99, "charge": 0.25}, {"atoms": "Si2–Ge1", "group": "GeH₃", "length_ang": 2.389, "bond_order": 0.99, "charge": 0.25, "angle_from_the_leaving_atom": 111}, {"atoms": "Si2–Ge3", "group": "GeH₃", "length_ang": 2.389, "bond_order": 0.99, "charge": 0.24, "angle_from_the_leaving_atom": 110}, {"atoms": "Si2–H16", "group": "H", "length_ang": 1.482, "bond_order": 0.95, "charge": -0.11, "angle_from_the_leaving_atom": 109}]}, {"point": "saddle 1", "what": "Between the two ends of its descents, Si2–O5 forms, H23 moves from O5 to O12 and H31 moves from O12 to O11.", "unstable_mode_per_cm": "80i", "that_mode_mostly_changes": ["O12–H31", "Si2–O5", "O5–H23", "O11–H31"], "free_energy_at_25_C_kJ_per_mol": {"ωB97M-V": 97.2, "PBE0-D3(BJ)": 92.9, "r²SCAN-D4": 83.9, "LC-ωPBE-D3(BJ)": 101.4, "ωB97M-V in C-PCM": 104.0}, "energy_without_thermal_terms_by_ωB97M-V_kJ_per_mol": 44.7, "centre": "Si2", "centre's_charge": 0.35, "centre's_neighbours": [{"atoms": "Si2–Ge4", "group": "GeH₃, which leaves", "length_ang": 2.404, "bond_order": 0.94, "charge": 0.2}, {"atoms": "Si2–Ge1", "group": "GeH₃", "length_ang": 2.483, "bond_order": 0.83, "charge": 0.07, "angle_from_the_leaving_atom": 96}, {"atoms": "Si2–Ge3", "group": "GeH₃", "length_ang": 2.391, "bond_order": 0.97, "charge": 0.21, "angle_from_the_leaving_atom": 118}, {"atoms": "Si2–O5", "group": "O(O)", "length_ang": 2.117, "bond_order": 0.24, "charge": -0.53, "hydrogen_bonds_accepted": 1, "angle_from_the_leaving_atom": 80}, {"atoms": "Si2–H16", "group": "H", "length_ang": 1.488, "bond_order": 0.92, "charge": -0.14, "angle_from_the_leaving_atom": 122}], "other_changing_bonds": [{"atoms": "O5–H23", "length_ang": 1.563, "bond_order": 0.17}, {"atoms": "O11–H31", "length_ang": 1.109, "bond_order": 0.53}, {"atoms": "O12–H23", "length_ang": 1.02, "bond_order": 0.67}, {"atoms": "O12–H31", "length_ang": 1.338, "bond_order": 0.31}]}, {"point": "intermediate 1", "what": "an adduct", "molecules": "Ge₃SiC₂H₁₃O₃⁻ + H₃O⁺ + 2 H₂O", "free_energy_at_25_C_kJ_per_mol": {"ωB97M-V": 95.4, "PBE0-D3(BJ)": 91.5, "r²SCAN-D4": 82.2, "LC-ωPBE-D3(BJ)": 101.1, "ωB97M-V in C-PCM": 102.4}, "energy_without_thermal_terms_by_ωB97M-V_kJ_per_mol": 42.9, "centre": "Si2", "centre's_charge": 0.39, "centre's_neighbours": [{"atoms": "Si2–Ge4", "group": "GeH₃, which leaves", "length_ang": 2.392, "bond_order": 0.96, "charge": 0.2}, {"atoms": "Si2–Ge1", "group": "GeH₃", "length_ang": 2.504, "bond_order": 0.8, "charge": 0.04, "angle_from_the_leaving_atom": 94}, {"atoms": "Si2–Ge3", "group": "GeH₃", "length_ang": 2.408, "bond_order": 0.93, "charge": 0.2, "angle_from_the_leaving_atom": 118}, {"atoms": "Si2–O5", "group": "O(O)", "length_ang": 2.029, "bond_order": 0.28, "charge": -0.52, "hydrogen_bonds_accepted": 1, "angle_from_the_leaving_atom": 92}, {"atoms": "Si2–H16", "group": "H", "length_ang": 1.49, "bond_order": 0.91, "charge": -0.14, "angle_from_the_leaving_atom": 118}]}, {"point": "saddle 2", "what": "Between the two ends of its descents, Ge4–O5 forms, Si2–Ge4 breaks, O5–O6 breaks, H23 moves from O12 to O9 and H31 moves from O11 to O12.", "unstable_mode_per_cm": "489i", "that_mode_mostly_changes": ["O5–O6", "Ge4–O5"], "free_energy_at_25_C_kJ_per_mol": {"ωB97M-V": 121.2, "PBE0-D3(BJ)": 106.7, "r²SCAN-D4": 76.6, "LC-ωPBE-D3(BJ)": 141.7, "ωB97M-V in C-PCM": 131.5}, "energy_without_thermal_terms_by_ωB97M-V_kJ_per_mol": 69.9, "centre": "Si2", "centre's_charge": 0.5, "centre's_neighbours": [{"atoms": "Si2–Ge4", "group": "GeH₃, which leaves", "length_ang": 2.484, "bond_order": 0.76, "charge": 0.19}, {"atoms": "Si2–Ge1", "group": "GeH₃", "length_ang": 2.398, "bond_order": 0.95, "charge": 0.18, "angle_from_the_leaving_atom": 119}, {"atoms": "Si2–Ge3", "group": "GeH₃", "length_ang": 2.512, "bond_order": 0.77, "charge": 0.05, "angle_from_the_leaving_atom": 89}, {"atoms": "Si2–O5", "group": "O(O)", "length_ang": 1.82, "bond_order": 0.44, "charge": -0.54, "hydrogen_bonds_accepted": 1, "angle_from_the_leaving_atom": 74}, {"atoms": "Si2–H16", "group": "H", "length_ang": 1.495, "bond_order": 0.89, "charge": -0.16, "angle_from_the_leaving_atom": 127}], "other_changing_bonds": [{"atoms": "Ge4–O5", "length_ang": 2.652, "bond_order": 0.14}, {"atoms": "O5–O6", "length_ang": 1.618, "bond_order": 0.77}, {"atoms": "O11–H31", "length_ang": 1.062, "bond_order": 0.59}, {"atoms": "O12–H31", "length_ang": 1.436, "bond_order": 0.24}]}, {"point": "the products' complex", "molecules": "Ge₃SiH₁₀O + C₂H₄O₂ + 3 H₂O", "free_energy_at_25_C_kJ_per_mol": {"ωB97M-V": -390.8, "PBE0-D3(BJ)": -370.3, "r²SCAN-D4": -375.9, "LC-ωPBE-D3(BJ)": -386.0, "ωB97M-V in C-PCM": -375.1}, "energy_without_thermal_terms_by_ωB97M-V_kJ_per_mol": -455.3, "centre": "Si2", "centre's_charge": 0.73, "centre's_neighbours": [{"atoms": "Si2–Ge4", "group": "GeH₃(O), which leaves", "length_ang": 3.161, "bond_order": 0, "charge": 0.81}, {"atoms": "Si2–Ge1", "group": "GeH₃", "length_ang": 2.397, "bond_order": 0.96, "charge": 0.2}, {"atoms": "Si2–Ge3", "group": "GeH₃", "length_ang": 2.394, "bond_order": 0.96, "charge": 0.2}, {"atoms": "Si2–O5", "group": "O(Ge)", "length_ang": 1.671, "bond_order": 0.73, "charge": -0.94, "hydrogen_bonds_accepted": 2}, {"atoms": "Si2–H16", "group": "H", "length_ang": 1.491, "bond_order": 0.91, "charge": -0.15}]}], "barrier": {"at_25_C_kJ_per_mol": {"ωB97M-V": 121.2, "PBE0-D3(BJ)": 106.7, "r²SCAN-D4": 83.9, "LC-ωPBE-D3(BJ)": 141.7, "ωB97M-V in C-PCM": 131.5}, "range_over_the_methods_kJ_per_mol": 57.8, "that_range_as_percent_of_ωB97M-V's_barrier": 48, "by_ωB97M-V_it_runs": "from the separate reactants to saddle 2", "its_parts_by_ωB97M-V_kJ_per_mol": {"energy_in_a_vacuum": 113.5, "the_continuum": -43.5, "zero_point_energy": -4.0, "thermal_enthalpy": 0.4, "minus_T_times_entropy": 55.0}, "the_same_rise_by_the_structures'_B3LYP-D4_kJ_per_mol": 110.5}, "rates": [{"celsius": 25, "barrier_by_ωB97M-V_kJ_per_mol": 121.2, "log10_of_the_rate_per_second_with_1_mol_per_L_of_etchant": {"ωB97M-V": -8.4, "PBE0-D3(BJ)": -5.9, "r²SCAN-D4": -1.9, "LC-ωPBE-D3(BJ)": -12.0, "ωB97M-V in C-PCM": -10.2}, "log10_of_the_dilute_rate_constant_from_the_separate_reactants_by_ωB97M-V_L_per_mol_s": -8.4}, {"celsius": 80, "barrier_by_ωB97M-V_kJ_per_mol": 131.9, "log10_of_the_rate_per_second_with_1_mol_per_L_of_etchant": {"ωB97M-V": -6.6, "PBE0-D3(BJ)": -4.5, "r²SCAN-D4": -1.2, "LC-ωPBE-D3(BJ)": -9.7, "ωB97M-V in C-PCM": -8.2}}], "another_path": {"mechanism": "oxidation in one step", "points": ["the reactants' complex", {"point": "saddle 3", "what": "Between the two ends of its descents, Si2–O5 forms, Ge4–O5 forms, Si2–Ge4 breaks, O5–O6 breaks and H29 moves from O5 to O11.", "unstable_mode_per_cm": "515i", "that_mode_mostly_changes": ["O5–O6", "Ge4–O5", "Si2–O5"], "free_energy_at_25_C_kJ_per_mol": {"ωB97M-V": 123.8, "PBE0-D3(BJ)": 111.3, "r²SCAN-D4": 84.1, "LC-ωPBE-D3(BJ)": 142.6, "ωB97M-V in C-PCM": 145.7}, "energy_without_thermal_terms_by_ωB97M-V_kJ_per_mol": 70.3, "centre": "Si2", "centre's_charge": 0.42, "centre's_neighbours": [{"atoms": "Si2–Ge4", "group": "GeH₃, which leaves", "length_ang": 2.488, "bond_order": 0.75, "charge": 0.21}, {"atoms": "Si2–Ge1", "group": "GeH₃", "length_ang": 2.396, "bond_order": 0.95, "charge": 0.2, "angle_from_the_leaving_atom": 122}, {"atoms": "Si2–Ge3", "group": "GeH₃", "length_ang": 2.397, "bond_order": 0.95, "charge": 0.2, "angle_from_the_leaving_atom": 125}, {"atoms": "Si2–O5", "group": "O(O)", "length_ang": 1.848, "bond_order": 0.42, "charge": -0.53, "hydrogen_bonds_accepted": 1, "angle_from_the_leaving_atom": 73}, {"atoms": "Si2–H16", "group": "H", "length_ang": 1.544, "bond_order": 0.77, "charge": -0.23, "angle_from_the_leaving_atom": 85}], "other_changing_bonds": [{"atoms": "Ge4–O5", "length_ang": 2.642, "bond_order": 0.15}, {"atoms": "O5–O6", "length_ang": 1.627, "bond_order": 0.75}, {"atoms": "O5–H29", "length_ang": 1.549, "bond_order": 0.17}, {"atoms": "O11–H29", "length_ang": 1.026, "bond_order": 0.66}]}, "the products' complex"], "barrier_at_25_C_kJ_per_mol": {"ωB97M-V": 123.8, "PBE0-D3(BJ)": 111.3, "r²SCAN-D4": 84.1, "LC-ωPBE-D3(BJ)": 142.6, "ωB97M-V in C-PCM": 145.7}}, "net_reaction": {"about": "That bond's reaction with the neutral reagent, between separate molecules in the continuum with no explicit water, each at 1 mol/L but for water, which is pure. The path's own products may differ from these, as by taking up water. Against eight measured equilibria, ωB97M-V's net reactions are 28 kJ/mol (109%) too favourable for the four in which HF replaces a borate's OH, and 6 (47%) off on average for the rest.", "smiles": "CC(=O)OO + [GeH3][SiH]([GeH3])[GeH3] >> CC(=O)O + [GeH3][O][SiH]([GeH3])[GeH3]", "free_energy_at_25_C_kJ_per_mol": {"ωB97M-V": -411.5, "PBE0-D3(BJ)": -387.6, "r²SCAN-D4": -391.7, "LC-ωPBE-D3(BJ)": -406.1, "CCSD(T)": -415.1, "ωB97M-V in C-PCM": -406.9}, "energy_without_thermal_terms_by_ωB97M-V_kJ_per_mol": -416.3}, "starts_in_the_search": 6776, "series": ["Si–GeH₃, with H or GeH₃ on the centre, in which what changes is the number of GeH₃ groups on the centre", "SiH–GeH₃, with SiH₃ or GeH₃ on the centre, in which what changes is the number of GeH₃ groups on the centre", "MH with three M′H₃ groups, one of which leaves, in which what changes is the elements M and M′", "SiH(GeH₃)₂–GeH₃ with each etchant"], "structures_ang": {"the separate cluster": ["Ge -1.909 -0.690 0.993", "Si -0.333 0.466 -0.381", "Ge 1.278 1.575 0.994", "Ge 0.770 -1.084 -1.828", "H -2.629 0.277 1.957", "H -1.181 -1.755 1.840", "H -2.979 -1.405 0.141", "H -1.051 1.481 -1.202", "H 0.602 2.580 1.951", "H 2.040 0.540 1.848", "H 2.310 2.343 0.141", "H 1.814 -0.373 -2.716", "H 1.503 -2.151 -0.988", "H -0.236 -1.806 -2.750"], "the reactants' complex": ["Ge 1.014 -1.735 -2.672", "Si 0.056 -1.399 -0.509", "Ge 1.680 -1.870 1.179", "Ge -1.858 -2.799 -0.213", "O -0.744 3.124 0.290", "O -1.877 2.265 0.437", "C -1.771 1.423 1.486", "C -3.021 0.613 1.641", "O -0.793 1.362 2.205", "O 1.929 1.812 1.654", "O 0.288 2.342 -1.975", "O 2.647 1.509 -0.965", "H 0.050 -1.287 -3.791", "H 2.329 -0.942 -2.825", "H 1.335 -3.229 -2.888", "H -0.362 0.019 -0.400", "H 1.928 -3.392 1.257", "H 3.029 -1.188 0.872", "H 1.200 -1.394 2.566", "H -3.042 -2.316 -1.077", "H -2.316 -2.817 1.261", "H -1.524 -4.249 -0.625", "H -0.371 2.823 -0.607", "H -3.676 0.695 0.766", "H -2.738 -0.434 1.812", "H -3.554 0.978 2.534", "H 0.959 1.727 1.777", "H 2.311 1.133 2.232", "H 1.186 2.018 -1.692", "H 0.457 3.087 -2.571", "H 2.833 0.577 -1.155", "H 2.417 1.543 -0.003"], "saddle 1": ["Ge 3.039 -0.830 2.818", "Si 1.293 -0.569 1.072", "Ge 0.586 -2.853 1.090", "Ge -0.040 1.027 2.278", "O -0.158 -0.137 -0.408", "O 0.228 -0.684 -1.681", "C 0.458 0.237 -2.619", "C 0.915 -0.390 -3.903", "O 0.315 1.439 -2.450", "O -1.221 2.991 -0.802", "O -3.403 1.752 -0.399", "O -2.692 -0.583 -0.254", "H 2.563 -1.469 4.160", "H 3.705 0.508 3.270", "H 4.253 -1.717 2.394", "H 2.244 -0.144 0.010", "H -0.434 -3.221 -0.013", "H 1.785 -3.823 0.948", "H -0.076 -3.180 2.450", "H 0.196 0.881 3.800", "H 0.366 2.474 1.903", "H -1.562 0.916 2.043", "H -1.678 -0.486 -0.310", "H 1.936 -0.035 -4.114", "H 0.909 -1.486 -3.853", "H 0.260 -0.044 -4.717", "H -0.762 3.157 0.037", "H -0.634 2.371 -1.301", "H -3.780 2.023 0.456", "H -2.521 2.284 -0.534", "H -3.127 0.680 -0.334", "H -2.964 -1.087 -1.037"], "intermediate 1": ["Ge 3.368 -0.606 2.351", "Si 1.402 -0.485 0.805", "Ge -0.028 0.574 2.428", "Ge 1.228 -2.855 0.537", "O -0.201 -0.169 -0.398", "O 0.110 -0.480 -1.772", "C 0.119 0.584 -2.578", "C 0.490 0.205 -3.981", "O -0.146 1.721 -2.216", "O -1.597 2.849 -0.201", "O -3.592 1.370 0.238", "O -2.698 -0.903 -0.138", "H 4.694 -1.095 1.679", "H 3.228 -1.543 3.593", "H 3.782 0.760 2.991", "H 2.166 0.278 -0.222", "H -1.542 0.302 2.282", "H 0.377 0.125 3.852", "H 0.152 2.113 2.385", "H 0.913 -3.515 1.901", "H 0.130 -3.313 -0.453", "H 2.562 -3.478 0.056", "H -1.714 -0.703 -0.239", "H 1.389 0.772 -4.265", "H 0.680 -0.870 -4.082", "H -0.329 0.508 -4.651", "H -1.058 2.944 0.601", "H -1.021 2.372 -0.849", "H -3.856 1.450 1.172", "H -2.768 2.000 0.087", "H -3.249 0.358 0.074", "H -2.988 -1.268 -0.989"], "saddle 2": ["Ge 1.556 2.374 1.040", "Si 0.508 0.327 1.721", "Ge 0.270 1.029 4.121", "Ge -1.966 0.151 1.579", "O 0.156 -0.342 0.066", "O 1.478 -0.694 -0.798", "C 1.535 -0.047 -1.940", "C 2.848 -0.269 -2.648", "O 0.652 0.681 -2.388", "O -0.903 -2.776 -0.427", "O -2.305 -2.116 -2.389", "O -2.018 0.364 -2.451", "H 2.551 2.890 2.108", "H 0.493 3.486 0.866", "H 2.335 2.297 -0.295", "H 1.473 -0.758 2.078", "H -0.320 2.449 4.379", "H -0.594 0.099 5.030", "H 1.661 1.059 4.832", "H -2.393 -0.997 2.528", "H -2.477 1.472 2.207", "H -2.756 -0.052 0.266", "H -1.047 0.520 -2.322", "H 2.662 -0.379 -3.725", "H 3.462 0.633 -2.490", "H 3.388 -1.140 -2.256", "H -0.501 -1.907 -0.156", "H -1.458 -3.050 0.320", "H -1.932 -2.504 -3.200", "H -1.723 -2.443 -1.567", "H -2.195 -1.061 -2.445", "H -2.442 0.705 -1.645"], "the products' complex": ["Ge 2.121 1.372 1.246", "Si 0.730 -0.356 2.153", "Ge 1.503 -2.530 1.515", "Ge -2.374 -0.127 2.709", "O -0.854 -0.143 1.664", "O 0.707 -0.496 -2.106", "C 1.100 0.604 -2.494", "C 2.279 0.776 -3.409", "O 0.539 1.740 -2.135", "O -1.386 1.690 -0.421", "O -3.350 0.108 -1.555", "O -1.407 -1.634 -0.717", "H 2.736 0.965 -0.106", "H 3.283 1.651 2.224", "H 1.330 2.682 1.052", "H 0.768 -0.259 3.641", "H 1.752 -2.624 -0.003", "H 2.834 -2.840 2.235", "H 0.480 -3.620 1.904", "H -2.251 -1.335 3.647", "H -2.356 1.213 3.455", "H -3.508 -0.249 1.689", "H -1.296 -1.229 0.167", "H 3.095 1.254 -2.843", "H 2.617 -0.194 -3.792", "H 2.017 1.448 -4.241", "H -1.144 1.105 0.329", "H -0.226 1.629 -1.463", "H -4.139 0.019 -0.999", "H -2.163 1.241 -0.831", "H -2.756 -0.636 -1.280", "H -0.679 -1.223 -1.235"], "saddle 3": ["Ge 2.385 2.322 0.443", "Si 0.576 1.025 1.331", "Ge 1.178 -1.249 1.790", "Ge -1.711 1.966 1.608", "O -0.309 0.741 -0.266", "O 0.520 0.027 -1.469", "C 0.594 0.795 -2.543", "C 1.440 0.151 -3.616", "O 0.077 1.896 -2.656", "O -0.782 -3.177 -1.183", "O -2.089 -1.115 -0.362", "O -2.744 -1.632 2.077", "H 3.614 2.241 1.383", "H 2.012 3.824 0.354", "H 2.876 1.915 -0.966", "H 0.793 1.489 2.788", "H 0.123 -1.970 2.673", "H 1.374 -2.151 0.545", "H 2.502 -1.319 2.592", "H -2.243 1.349 2.929", "H -1.475 3.474 1.881", "H -2.858 1.867 0.577", "H -1.903 -1.834 2.522", "H 1.495 -0.939 -3.502", "H 1.036 0.417 -4.603", "H 2.457 0.567 -3.529", "H -0.599 -3.141 -2.136", "H 0.090 -3.116 -0.757", "H -1.409 -0.349 -0.311", "H -1.585 -1.935 -0.709", "H -2.377 -1.316 0.600", "H -3.061 -0.823 2.513"]}, "run_times": ["search by a learned potential (OrbMol-v2) plus a model of solvation (32 atoms): 852 s on 32 vCPUs (AMD EPYC).", "convergence of saddles, with the descents to their ends, by B3LYP-D4 in C-PCM water, in PySCF, 3 runs (32 atoms): 1,416 to 1,759 s each on 16 vCPUs (AMD EPYC).", "relaxation of the lowest candidates by B3LYP-D4 in C-PCM water, in PySCF, 3 runs (32 atoms): 760 to 997 s each on 16 vCPUs (AMD EPYC, Intel Xeon).", "vibrations by B3LYP-D4 in C-PCM water, in PySCF, 6 runs (32 atoms): 1,133 to 1,860 s each on 32 vCPUs (AMD EPYC, Intel Xeon).", "search by a learned potential (OrbMol-v2) plus a model of solvation, 3 runs (14 to 18 atoms): 77 to 634 s each on 16 vCPUs (AMD EPYC, Intel Xeon).", "relaxation of the lowest candidates by B3LYP-D4 in C-PCM water, in PySCF, 4 runs (8 to 18 atoms): 30 to 246 s each on 4 vCPUs (AMD EPYC).", "vibrations by B3LYP-D4 in C-PCM water, in PySCF, 3 runs (14 to 18 atoms): 179 to 214 s each on 16 vCPUs (AMD EPYC, Intel Xeon).", "search by a learned potential (OrbMol-v2) plus a model of solvation, 2 runs (8 to 9 atoms): 22 to 279 s each on 4 vCPUs (AMD EPYC).", "vibrations by B3LYP-D4 in C-PCM water, in PySCF, 2 runs (8 to 9 atoms): 50 to 58 s each on 4 vCPUs (AMD EPYC).", "relaxation of the lowest candidates by B3LYP-D4 in C-PCM water, in PySCF (15 atoms): 262 s on 8 vCPUs (AMD EPYC).", "def2-TZVPD single points in PySCF, in four functionals in SMD water, and in ωB97M-V also in C-PCM and a vacuum, 6 runs (32 atoms): 881 to 1,582 s each on 8 vCPUs (AMD EPYC, Intel Xeon).", "def2-TZVPD single points in PySCF, in four functionals in SMD water, and in ωB97M-V also in C-PCM and a vacuum, 5 runs (8 to 18 atoms): 44 to 325 s each on 4 vCPUs (AMD EPYC)."]}